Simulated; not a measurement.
{"formula": "WMnB", "space_group": "Pmma", "property": "magnetic moments under pressure", "method": {"name": "r²SCAN, from cells of slightly less and more volume with the shape and atoms relaxed, at 0 K", "program": "dft", "known_error": "In our tests of r²SCAN on three strongly magnetic metals, the net moment's fall with pressure was within 12% of the measured one in two of them, but three times too small in YFe₂, and in 29 crystals whose d ln m/d ln V was 1 or more, another meta-GGA found no magnetic order in half, and typically differed by a factor of two in the rest."}, "notes": ["r²SCAN can give V, Cr or Mn moments that are too large, or that the real metal lacks, and may then make it far too soft. In one test, on ten metals in which a third or more of the atoms were of those elements and had at least 1 μB, three bulk moduli were 24 to 43% below the measured ones, and the rest within 18%.", "The values leave out spin–orbit coupling.", "The remaining notes are on the crystal's structure and ground state.", "A non-collinear magnetic order, of which none was calculated, may be lower.", "r²SCAN can give a metal moments that are too large, or that the real one lacks, and can choose the wrong order."], "caution": "The crystal's structure or ground state is in some doubt; see the notes after the results.", "values": {"log_moment_slope_with_log_volume": 3.42, "hydrostatic_bulk_modulus_GPa": 272}, "structure": {"cell": {"a": 10.226, "b": 3.14, "c": 5.962}, "sites": [["W", "2e", 0.25, 0, 0.1452], ["W", "4i", 0.0454, 0, 0.7668], ["Mn", "2f", 0.25, 0.5, 0.7977], ["Mn", "4j", 0.1251, 0.5, 0.4297], ["B", "2e", 0.25, 0, 0.5515], ["B", "4j", 0.0876, 0.5, 0.0531]], "relaxed_in": "r²SCAN", "starting_structure": "a calculated one from the Alexandria database"}, "ground_state": {"method": "r²SCAN", "program": "dft", "energy_above_hull_meV_per_atom": 47, "magnetic_order": "antiferromagnetic"}, "notes_on_the_results": {"notes": ["With 2% less and more volume (steps of 0.02 in ln V), and the shape and atoms relaxed, in the same magnetic order, the pressure changes by +5.71 and −5.16 GPa, which is a bulk modulus of 272 GPa. Each 1% of volume changes a by 0.28%, b by 0.34% and c by 0.37%.", "The integral of the spin density's size, which is 0.73 μB per atom, changes by −6.89% when squeezed and by +6.80% when stretched, so d ln m/d ln V is 3.42.", "The remaining notes are on the crystal's structure and ground state.", "Another structure of this formula, one built by analogy with a form of WFeB, in space group Pnma, lies 42 meV per atom below the crystal."]}, "run_times": {"this_property": ["r²SCAN relaxation in a fixed cell, 6 runs (18 atoms, 480 k-points, spin-polarised): from 34 s (2 steps) to 3.4 min (4 steps) on 16 vCPUs, summing to 12 min."]}}